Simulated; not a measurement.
{"formula": "GdSF", "space_group": "P4/nmm", "property": "magnetic ordering temperature, exchange couplings and magnons", "method": {"name": "r²SCAN fit to collinear orders' energies, with a classical Monte Carlo", "program": "The DFT code and UppASD 6.0.2", "known_error": "Our tests had too few crystals with such spins to give its error."}, "notes": ["These values belong to the calculated collinear order, which may well not be the real one, and another order would have others.", "The couplings are from the energies of collinear orders, with the relaxed crystal held. 23 runs were made, in cells of up to 24 atoms. The k-meshes have 24 to 100 points.", "The model leaves out anisotropy, which can hold a collinear order against a small gain.", "The Curie–Weiss temperature is much rougher than an ordering temperature, and can have the wrong sign where couplings compete.", "A coupling's neighbours are the number of such pairs that an atom of its first site has, on average.", "With the same couplings, quantum spins S would have mean-field and Curie–Weiss temperatures (S + 1)/S times as large as these classical ones.", "The model leaves out the spins' dipolar energy, which matters where they order at a few kelvin.", "The remaining notes are on the crystal's structure and ground state.", "The gap in r²SCAN is typically 20 to 30% too narrow, by our tests.", "r²SCAN can choose the wrong magnetic order, or give one to a crystal that really has none."], "caution": "Some of these results are doubtful; see the notes after them.", "structure": {"origin_choice": 2, "cell": {"a": 3.836, "c": 6.859}, "sites": [["Gd", "2c", 0.25, 0.25, 0.2287], ["S", "2c", 0.25, 0.25, 0.6465], ["F", "2a", 0.75, 0.25, 0]], "relaxed_in": "r²SCAN", "starting_structure": "a measured one from the Crystallography Open Database"}, "values": {"neel_temperature_K": null, "mean_field_temperature_K": null, "curie_weiss_temperature_K": 1.8, "model_keeps_the_order": false, "magnon_bandwidth_meV": null, "mean_spins_with_what_they_induce_μB": {"Gd": 7.0}, "chief_couplings": [{"pair": "Gd–Gd", "distance_Å": 3.84, "neighbours": 4, "spins": "half opposed", "J_meV": 0.02}, {"pair": "Gd–Gd", "distance_Å": 4.15, "neighbours": 4, "spins": "half opposed", "J_meV": 0.16}, {"pair": "Gd–Gd", "distance_Å": 4.61, "neighbours": 4, "spins": "half opposed", "J_meV": 0.33}, {"pair": "Gd–Gd", "distance_Å": 5.42, "neighbours": 4, "spins": "opposed", "J_meV": -0.38}, {"pair": "Gd–Gd", "distance_Å": 7.12, "neighbours": 8, "spins": "half opposed", "J_meV": -0.01}]}, "ground_state": {"method": "r²SCAN", "program": "dft", "energy_above_hull_meV_per_atom": 0, "magnetic_order": "antiferromagnetic"}, "notes_on_the_results": {"notes": ["They are fitted to E = −Σ J e·e over pairs of unit vectors, so a positive J favours parallel spins. There are 7 couplings, out to 7.1 Å, which take in those of longer bonds. Of the couplings, 2 are too small to tell from none, and taken as none. The fit misses the energies by 0.02 meV per spin, where those energies span 2.4 meV per spin.", "All of one atom's couplings add up to: Gd +1.52 meV. In such a sum each counts as positive where it favours this order. In the model, parallel spins lie 0.54 meV per spin above this order, with the structure held.", "Cooled in UppASD, the model ends in a spiral or canted state, 0.18 meV per spin below this order. That gain is 19.0% of the cooled state's energy. In that state the Gd–Gd pairs at 4.15 Å that are opposed in this order have a mean cosine of +0.34, and the Gd–Gd pairs at 4.61 Å that are opposed in this order have a mean cosine of +0.34.", "In a classical Monte Carlo (UppASD) the cooled state orders at 4.1 K, against 7.3 K in mean field. Since that state isn't the collinear order that was calculated, neither of its temperatures is given as a value."]}, "run_times": {"this_property": ["r²SCAN single point, 23 runs (spin-polarised): from 7 s (6 atoms, 100 k-points) to 28 s (24 atoms, 32 k-points) on 4 vCPUs (AMD EPYC), summing to 6.6 min.", "UppASD, classical Heisenberg Monte Carlo temperature scan with the model's ground state (4 spins and 48 couplings per cell, supercells of some thousands of spins): 36 s on 16 vCPUs (AMD EPYC).", "Together these used 36 vCPU-minutes."]}}